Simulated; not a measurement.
{"formula": "C14H19NO4S", "space_group": "P2_1", "property": "spin–orbit splittings at the band edges", "method": {"name": "r²SCAN with spin–orbit coupling", "program": "dft", "known_error": "In our tests on 11 semiconductors with no atom heavier than tellurium, r²SCAN's split-off energies were typically 5% under the measured ones (in Carrier and Wei, arXiv:cond-mat/0403409), while its gaps are usually too narrow, and its spin splittings have had only one test against measurement (Sakano et al., arXiv:1205.3005)."}, "notes": ["The bands, and so the gap, were made self-consistent with spin–orbit coupling, with no atom moved.", "Coordinates of k are in the reciprocal axes of the conventional cell.", "The remaining notes are on the crystal's structure and ground state.", "In a crystal of molecules, the gap in r²SCAN+rVV10 was typically 35 to 45% narrower than by G₀W₀ in our tests."], "structure": {"cell": {"a": 6.029, "b": 13.215, "c": 8.597, "beta": 93.75}, "sites": [["C", "2a", -0.0085, 0, 0.2875], ["C", "2a", 0.109, 0.3688, 0.536], ["C", "2a", 0.0962, 0.8217, 0.4514], ["C", "2a", 0.1456, 0.7256, 0.5416], ["C", "2a", 0.1615, 0.4573, 0.6179], ["C", "2a", 0.1668, 0.6039, 0.1051], ["C", "2a", 0.1954, 0.9528, 0.272], ["C", "2a", 0.2468, 0.8639, 0.3532], ["C", "2a", 0.3, 0.8832, 0.7831], ["C", "2a", 0.306, 0.0385, 0.654], ["C", "2a", 0.3157, 0.3414, 0.9619], ["C", "2a", 0.3404, 0.6443, 1.0039], ["C", "2a", 0.3357, 0.3013, 0.1273], ["C", "2a", 0.4177, 0.7817, 0.8156], ["H", "2a", 0.075, 0.5426, 0.0449], ["H", "2a", 0.047, 0.5703, 0.7732], ["H", "2a", 0.0258, 0.7145, 0.6301], ["H", "2a", 0.1297, 0.6598, 0.4642], ["H", "2a", 0.0487, 0.6619, 0.1357], ["H", "2a", 0.1256, 0.7539, 0.9269], ["H", "2a", 0.1421, 0.3598, 0.9314], ["H", "2a", 0.1406, 0.0228, 0.6014], ["H", "2a", 0.2285, 0.336, 0.4616], ["H", "2a", 0.249, 0.5709, 0.2098], ["H", "2a", 0.279, 0.1595, 0.0937], ["H", "2a", 0.2976, 0.0854, 0.7576], ["H", "2a", 0.2744, 0.3581, 0.2055], ["H", "2a", 0.3216, 0.4933, 0.6076], ["H", "2a", 0.3148, 0.9859, 0.1978], ["H", "2a", 0.4079, 0.8285, 0.3441], ["H", "2a", 0.3698, 0.2855, 0.8789], ["H", "2a", 0.4135, 0.4104, 0.9507], ["H", "2a", 0.4082, 0.0733, 0.5692], ["O", "2a", 0.1198, 0.9029, 0.8294], ["O", "2a", 0.2009, 0.2147, 0.1451], ["O", "2a", 0.4155, 0.9444, 0.6971], ["O", "2a", 0.4791, 0.1001, 0.004], ["N", "2a", 0.2865, 0.7303, 0.9264], ["S", "2a", 0.427, 0.7108, 0.6303]], "relaxed_in": "r²SCAN+rVV10", "starting_structure": "a measured one from the Crystallography Open Database"}, "values": {"r²SCAN_gap_without_the_coupling_eV": 3.89, "r²SCAN_gap_with_the_coupling_eV": 3.89, "valence_top_at": "near k = (0.42, 0, 0)", "conduction_bottom_at": "zone-boundary point k = (0.5, 0, −0.5)", "valence_spin_splitting_meV": 1, "conduction_spin_splitting_meV": 0, "conduction_spin_splitting_coefficient_α_eV_Å": "under 0.05"}, "ground_state": {"method": "r²SCAN+rVV10", "program": "dft", "energy_above_hull_meV_per_atom": 162, "magnetic_order": "none"}, "notes_on_the_results": {"notes": ["Without the coupling, neither edge is a threefold level that lies clear of the other bands, so no split-off energy is given.", "Spins at the valence edge: the band's two branches lie within 1 meV of each other. The edge lies 0.087 Å⁻¹ from the zone-boundary point k = (0.5, 0, 0), where time reversal makes them meet, and 7.9 meV higher than the band there. That is more than the splitting, so the edge has been moved by something else, and no linear coefficient describes it. Close to that point the band's branches part by 2αk, with α of 0.05 eV Å along [1 0 0] and next to nothing across it, which doesn't count as the edge's.", "Spins at the conduction edge: the band's two branches lie within 1 meV of each other. Near the zone-boundary point k = (0.5, 0, −0.5) they have no splitting that is linear in k, or one with a coefficient under 0.05 eV Å.", "The remaining notes are on the crystal's structure and ground state.", "Its volume ends 5% smaller than in the measured structure from which it began. The calculation leaves out thermal and zero-point expansion."]}, "run_times": {"this_property": ["r²SCAN single point, 2 runs (78 atoms): 9 s (18 k-points) and 61 s (60 k-points) on 16 vCPUs.", "r²SCAN single point with band energies, 3 runs (78 atoms, 18 k-points): from 16 s (bands at 20 k-points) to 1.7 min (bands at 47 k-points) on 16 vCPUs, summing to 2.8 min.", "r²SCAN+SOC single point with band energies (78 atoms, 18 k-points, with a search for the band edges over many further k-points): 4.4 min on 16 vCPUs (Intel Xeon).", "Together these used 2.2 vCPU-hours."]}}